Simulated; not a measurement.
{"formula": "BaCa2MgTe4", "space_group": "Cmcm", "property": "orbital make-up of the electronic states", "method": {"name": "r²SCAN+rVV10, with Löwdin's projections of the states", "program": "our DFT code", "known_error": "In our tests on 61 crystals, our DFT code and VASP agreed within 0.05 eV on a centre and 1 point on a share nine times in ten, but another choice of orbitals often changes a share by 10 to 60% of itself, and typically moves a centre by 0.1 eV, or by 0.3 for an early metal's d and 0.7 for a metal's p."}, "notes": ["Our DFT code projects the states on free atoms' orbitals, made orthogonal by Löwdin's method, and our own script averages over energy, so counts and shares are approximate.", "A shell's centre is the mean energy of the middle 80% of its filled states, over all its element's atoms, and its marks are the means around their 10% and 90% points. Its count includes its share of the bonds, so a formally empty shell has one too.", "Energies are from the valence-band top, and states are counted down to −17 eV. A shell may have gaps between its marks, so its centre is a mean and needn't be a level. Weight in a distant band can pull a mark far out, and the centre too.", "The shares of the highest filled and the lowest empty state are means over any states that are degenerate with them. Those within 0.3 eV can differ, since a flatter band nearby can outweigh that state.", "The rest of the states lies in shells that aren't named, such as most elements' outer s, or in no orbital, as between the atoms. Most metals' empty p shells aren't projected on, so their neighbours' counts and shares take in part of that weight.", "The empty d shells of Ba and Ca are projected on for the shares, and not for the counts.", "The d shells of Ba and Ca are wide enough to take in part of the neighbours' states, so their weight in the filled states can be too high.", "These states are calculated without spin–orbit coupling, which would split Ba 5p and Te 5p.", "The remaining notes are on the crystal's structure and ground state.", "The gap in r²SCAN+rVV10 is typically 20 to 30% too narrow, by our tests.", "With spin–orbit coupling a gap in r²SCAN+rVV10 is usually too narrow, so it needn't be nearer the real one than the gap without."], "structure": {"cell": {"a": 4.57, "b": 15.316, "c": 15.656}, "sites": [["Ba", "4c", 0, 0.1226, 0.25], ["Ca", "8f", 0, 0.3723, 0.0535], ["Mg", "4c", 0, 0.8479, 0.25], ["Te", "4a", 0, 0, 0], ["Te", "4c", 0, 0.4501, 0.25], ["Te", "8f", 0, 0.2653, 0.616]], "relaxed_in": "r²SCAN+rVV10", "starting_structure": "a calculated one from the Alexandria database"}, "values": {"filled_shells": {"Ba 5p": {"electrons_per_atom": 6.0, "centre_eV": -13.26, "lower_mark_eV": -13.4, "upper_mark_eV": -12.9}, "Te 5s": {"electrons_per_atom": 1.9, "centre_eV": -10.15, "lower_mark_eV": -10.8, "upper_mark_eV": -9.4}, "Te 5p": {"electrons_per_atom": 5.4, "centre_eV": -1.69, "lower_mark_eV": -3.1, "upper_mark_eV": -0.6}}, "shares_within_0.3_eV_of_the_valence_band_top_percent": {"Te 5p": 92, "Ca 3d": 5, "Ba 5d": 2, "the rest": 2}, "shares_within_0.3_eV_of_the_conduction_band_bottom_percent": {"Ba 5d": 53, "Ca 3d": 27, "Te 5p": 3, "Te 5s": 1, "the rest": 16}, "shares_of_the_highest_filled_state_percent": {"Te 5p": 96, "Ca 3d": 3, "the rest": 1}, "shares_of_the_lowest_empty_state_percent": {"Ba 5d": 55, "Ca 3d": 28, "Te 5s": 1, "Te 5p": 1, "the rest": 15}}, "ground_state": {"method": "r²SCAN+rVV10", "program": "our DFT code", "energy_above_hull_meV_per_atom": 46, "magnetic_order": "none"}, "notes_on_the_results": {"notes": ["The highest energy at which Ba 5p holds most of the states is −13.11 eV, and the next band begins 2.05 eV above that."]}, "run_times": {"this_property": ["Our DFT code, r²SCAN+rVV10 single point with density of states, 2 runs (16 atoms, 108 k-points, 676-point k-mesh for the density of states): 78 to 85 s each on 16 vCPUs (AMD EPYC).", "Of these, the runs added for the analysis of the shells (methods run: r²SCAN+rVV10) used 21 vCPU-minutes.", "Of these, the runs added for the analysis of the band edges (methods run: r²SCAN+rVV10) used 23 vCPU-minutes.", "A calculation may also rest on runs that weren't added for it."]}}